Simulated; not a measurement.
{"formula": "Bi3InSn2Se8", "space_group": "C2/m", "property": "point defect", "of": {"defect": "Sn vacancy"}, "method": {"name": "DD-RSH-CAM supercell at one k-point, with the atoms held where r²SCAN+rVV10 left them after a search in PBEsol, and corrected for its size", "program": "VASP 6.6.1, with our DFT code for the band gap and the permittivities, and pydefect 0.10.1 for the correction", "known_error": "This sort of defect wasn't checked systematically, but donors' levels deeper than 0.1 eV were 0.4 eV from measured ones on average, and anion vacancies' 0.2 eV."}, "notes": ["Charges from +2 to −2 were calculated, in a supercell of 70 atoms whose images lie 12.4 Å apart. There, at one mean-value k-point, away from Γ, VASP relaxed 31 defect structures with PBEsol, and then, with r²SCAN+rVV10, the best at each charge that the defect held. A relaxation stops, often at its first step in the second functional, once it is predicted to gain under 4 meV more in the first or 8 meV in the second, and that gain is counted. One that runs out of steps may have up to 50 meV left. The size correction (after Kumagai and Oba) uses a static permittivity of 26 to 69 by axis.", "The remaining notes are on the crystal's structure and ground state.", "Without spin–orbit coupling, the gap in r²SCAN+rVV10 of a compound of Pb, Bi or Po can be far wider than the real one, as it is in PbTe and Bi₂Te₃.", "With spin–orbit coupling a gap in r²SCAN+rVV10 is usually too narrow, so it needn't be nearer the real one than the gap without."], "caution": "Some of these results are doubtful; see the notes after them.", "values": {"host_band_gap_eV": 0.6, "stable_charges": [2, -2], "further_charges_may_be_stable": true, "transition_levels": [{"charges": "+2/-2", "above_valence_band_eV": null, "below_conduction_band_eV": null}]}, "structure": {"cell": {"a": 13.636, "b": 4.123, "c": 15.429, "beta": 114.09}, "sites": [["Bi", "2a", 0, 0, 0], ["Bi", "4i", 0.3495, 0, 0.1396], ["In", "2d", 0, 0.5, 0.5], ["Sn", "4i", 0.2819, 0, 0.6428], ["Se", "4i", 0.0028, 0, 0.1918], ["Se", "4i", 0.1184, 0, 0.4648], ["Se", "4i", 0.3354, 0, 0.9365], ["Se", "4i", 0.3397, 0, 0.3209]], "relaxed_in": "r²SCAN+rVV10", "starting_structure": "a calculated one from the Open Quantum Materials Database"}, "ground_state": {"method": "r²SCAN+rVV10", "program": "our DFT code", "energy_above_hull_meV_per_atom": 8, "magnetic_order": "none"}, "notes_on_the_results": {"notes": ["VASP then ran DD-RSH-CAM on five of the defect's structures and on the perfect cell, with the atoms held. Those are the states that were stable in r²SCAN or might become so, and the hybrid hasn't tested any other charge. The valence-band top is the perfect cell's highest level, moved by r²SCAN's step from its k-point to the true top, and the gap of 0.6 eV is DD-RSH-CAM's by our DFT code. Spin–orbit coupling is left out, and may narrow that gap by up to about 1 eV. DD-RSH-CAM's share of exact exchange falls from 100% at short range to 7% at long range, which is the inverse of the crystal's electronic permittivity, and is half way between at 0.4 Å.", "A hybrid can put a charge's structures and spins in another order than r²SCAN+rVV10 does, and tends to favour bonds between anions. So any other one that r²SCAN+rVV10 had relaxed was to be repeated too, if by r²SCAN+rVV10's differences of energy it would come within 0.2 eV of being stable in DD-RSH-CAM, or within 0.8 eV where it has more such bonds than r²SCAN+rVV10's choice. None came so near.", "As the Fermi level rises through the gap, the defect's charge goes from +2 to −2.", "At a charge of −2, its 5 nearest Se (at first 2.74 to 3.27 Å away) move by up to 0.1 Å outwards and 0.2 Å inwards. At a charge of +2, one Se atom nearby moves 2.2 Å, into the empty site, and then has 3 Se at 2.48 to 2.94 Å.", "At a charge of 0 or above, the vacancy's holes can bond the anions around it in many ways. So further starting structures brought those anions together, or moved one towards the empty site. The most promising new structures, if any, were also relaxed in r²SCAN+rVV10, and count where it finds them clearly lower. A still lower one isn't ruled out. That near the valence-band top, and at so high a charge, (+2/−2) may not lie in the gap at all, given the error of the correction for the cell's size.", "At a charge of +2 it has in effect become Se on Sn's site beside a vacancy of Se. No barrier to that change was calculated, so a plain vacancy may persist, with other levels. Only the nearest neighbours are listed, so longer bonds may be left out.", "Separate calculations, on this crystal or similar ones, suggest that, at a charge of −1 or −2, the vacancy may have a lower structure than this search found, in which an atom of another element has left its own site for the empty one. So the values that this is estimated to change most aren't given, and others may be off by some tenths of an eV. The other values and notes are for the structures that were found, which may persist behind a barrier that wasn't calculated."]}, "run_times": {"this_property": ["Our DFT code, r²SCAN DFPT permittivity and Born charges with their ground state (14 atoms, 135 k-points, 270-point k-mesh for the density and further k-points of its own for the field's response): 10 s on one H100 GPU.", "Our DFT code, RPA@r²SCAN dielectric matrix at one q-point with its ground state (14 atoms, 3 k-points, 1,652 empty bands, 150 eV screening cutoff): 57 s on 16 vCPUs (AMD EPYC).", "Our DFT code, DD-RSH-CAM single point (14 atoms, 40 k-points): 2.7 min on 32 vCPUs (AMD EPYC).", "Our DFT code, DD-RSH-CAM's screened stand-in single point with band energies (14 atoms, 40 k-points, bands at 4 k-points): 4.2 min on 32 vCPUs (Intel Xeon).", "Our DFT code, r²SCAN single point (14 atoms, 36 k-points): 12 s on 4 vCPUs (AMD EPYC).", "Our DFT code, r²SCAN single point (14 atoms, 135 k-points): 10 s on 16 vCPUs (Intel Xeon).", "Our DFT code, r²SCAN single point with band energies, 3 runs (14 atoms, 80 k-points): from 26 s (bands at 10 k-points) to 75 s (bands at 98 k-points) on 4 vCPUs (Intel Xeon), summing to 2.2 min.", "Our DFT code, r²SCAN single point with band energies, 3 runs (14 atoms): from 7 s (64 k-points, bands at 4 k-points) to 15 s (80 k-points, bands at 10 k-points) on 16 vCPUs, summing to 32 s.", "Our DFT code, HSE06 single point with band energies (14 atoms, 40 k-points, bands at 4 k-points): 3.2 min on 32 vCPUs (AMD EPYC).", "Our DFT code, r²SCAN DFPT Γ-point phonons, permittivity and Born charges with their ground state (14 atoms, 135 k-points, 270-point k-mesh for the density and further k-points of its own for the field's response): 5.9 min on 16 vCPUs (AMD EPYC).", "pydefect, finite-size charge corrections, 27 runs: 2 to 4 s each on 4 vCPUs, summing to 70 s.", "Its runs, timed or not, include those on the perfect crystal, and the semilocal search for the defect's structures."]}}